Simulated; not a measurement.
{"formula": "SrYSi4N7", "space_group": "P6_3mc", "property": "piezoelectric response", "method": {"name": "r²SCAN, from the Berry phases and stresses of strained cells, the Born charges and the vibrations at Γ, at 0 K", "program": "dft", "known_error": "In our tests of r²SCAN on three crystals like wurtzite, d₃₃ was 2 to 20% from the measured one, and a soft crystal's coefficients, or those whose electrons' and atoms' parts largely cancel, can be much further off."}, "notes": ["The remaining notes are on the crystal's structure and ground state.", "The gap in r²SCAN is typically 20 to 30% too narrow, by our tests."], "structure": {"cell": {"a": 6.017, "c": 9.812}, "sites": [["Sr", "2b", "1/3", "2/3", 0], ["Y", "2b", "1/3", "2/3", 0.3696], ["Si", "2a", 0, 0, 0.4463], ["Si", "6c", 0.1738, 0.8262, 0.6791], ["N", "2a", 0, 0, 0.2556], ["N", "6c", 0.1527, 0.8473, 0.5065], ["N", "6c", 0.4882, 0.5118, 0.7309]], "relaxed_in": "r²SCAN", "starting_structure": "a calculated one from the Materials Project"}, "values": {"largest_longitudinal_e_C_per_m2": null, "largest_longitudinal_d_pC_per_N": null, "largest_shear_d_pC_per_N": null, "size_of_hydrostatic_d_pC_per_N": null, "largest_longitudinal_g_mV_m_per_N": null, "largest_thickness_coupling_k2_percent": null, "largest_shear_thickness_coupling_k2_percent": null, "largest_clamped_film_e31f_C_per_m2": null, "largest_harvesting_figure_GPa": null, "e_C_per_m2": null, "d_pC_per_N": null}, "ground_state": {"method": "r²SCAN", "program": "dft", "energy_above_hull_meV_per_atom": 0, "magnetic_order": "none"}, "notes_on_the_results": {"notes": ["No reliable coefficients were found. A vibration at Γ is imaginary, at 56i cm⁻¹, so in r²SCAN the crystal would distort, unless zero-point motion or heat holds it. The response to a strain is given only at a minimum. That vibration's kinetic energy is 85% N and 15% Si. Moving the atoms along the vibration at 56i cm⁻¹ would lower the space group to P31c."]}, "run_times": {"this_property": ["r²SCAN DFPT Γ-point phonons, permittivity and Born charges with their ground state (26 atoms, 48 k-points, 48-point k-mesh for the density and further k-points of its own for the field's response): 66 s on 16 vCPUs (AMD EPYC)."]}}